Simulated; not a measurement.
{"step": "CH3CH(CH3)NCHCHNC(CH3)CH3* → CH3CH(CH3)NCHCNC(CH3)CH3* + H*", "face": "Ni(111)", "about": "Part of a network of reactions for the thermal atomic layer deposition of Ni on itself. The slab was cut from the crystal at rev-vdW-DF2's lattice (a = 3.497 Å), and is 6.1 Å thick, with its lowest 50% of atoms held. It's a magnet in rev-vdW-DF2, with up to 0.7 μB on an atom, and the learned potentials that proposed its structures take no spin. In rev-vdW-DF2's tests of this slab with Cl, CO and an adatom, a finer k-mesh than the energies' moved an energy of adsorption by up to 0.01 eV (0.8%), a wider cell (where the site was the same) by 0.007 eV (0.4%), and more held layers by 0.01 eV (0.6%), where the percentages are of those energies' mean size. r²SCAN+rVV10 makes the clean slab a stronger magnet than rev-vdW-DF2 does (0.81 μB an atom against 0.65), and can stand apart on it: counted from CH₄ and H₂, it puts a C atom 0.48 eV higher, against at most 0.13 on the pure metals without spin.", "method": "Plane-wave PAW DFT in our DFT code. rev-vdW-DF2 made the structures and vibrations, from starts that learned potentials proposed, and r²SCAN+rVV10, optB88-vdW and RPBE are single points on those structures. optB88-vdW is close kin to rev-vdW-DF2, so their agreement shows little, and RPBE has no dispersion, so it binds large fragments too weakly. A star marks what is adsorbed. Each fragment is alone in its cell on a clean face, where a film that grows is crowded and rough. Energies are electronic, with no zero-point energy unless they say so. The slab is Ni100, with its lowest 50 atoms held, in a cell of 1.32 nm² by 25 Å, with a dipole correction. Its k-mesh is 2×2 shifted for structures and 2×2 shifted for energies, which are extrapolated from a Gaussian smearing of 0.2 eV. Each energy had a search for lower electronic states. rev-vdW-DF2's also tested for a magnet, and the other methods have spin only where it found one. Wavenumbers are with the slab held still, so by the reduced mass the stretch of a bond to one of its atoms is too low, by up to about half where that atom is much the lighter. Reactants and products are each at their lowest found, and apart, from runs that aren't among those timed here. Atoms count as bonded within 1.22 times the sum of their covalent radii plus 0.1 Å, and hollows of different stacking aren't told apart.", "search": "The learned potential PET-MAD began 18 scans and 40 guesses with the bonds half made, and refined the lowest, which it also tried at 24 other places. Another learned potential climbed from 32 copies of the lowest tops. DFT tried 3 of the lowest paths, and a lower one may exist. Moves between sites and conformers are taken to be faster than the step. One calculator jumped between all these structures, which is the likely cause of any warning on its trajectory's energy.", "known_errors": ["Against 15 barriers of small molecules on Ru, Rh, Ir and NiAl, derived from measurements (three are those of functionals that match molecular beams, one of them RPBE), the mean absolute error was 0.41 eV (46% of the mean size) in rev-vdW-DF2, 0.50 (55%) in r²SCAN+rVV10, 0.35 (39%) in optB88-vdW and 0.16 (18%) in RPBE. On average rev-vdW-DF2 put the 7 from the gas 0.56 eV (77%) too low, the 5 splittings on the surface 0.29 eV (31%) too low and the 3 recombinations 0.28 eV (22%) too high. In rev-vdW-DF2, 29 differences between them of over 0.2 eV (0.87 on average) were 58% off, and 86% had the right sign. So rev-vdW-DF2 missed our pass mark (0.2 eV and 25%, with differences under 50% off and 85% right in sign). RPBE met it. Trends between faces are barely tested. No measured case had a halogen, a precursor or a large ligand, or was on Mo or a silicide.", "A random 162 steps were searched again on PET-MAD alone, about three times as hard and from another seed. In rev-vdW-DF2 its top was over 0.1 eV lower (about 14% of a typical barrier) in 24, and that much higher in 11. Only 10 of the lower ones were converged saddles that lead to the products, and those were at most 0.5 eV lower.", "As a test of the program alone, VASP made r²SCAN+rVV10 single points on the same structures for 1099 steps of smaller fragments without spin. Its barriers differed from our DFT code's by a mean 0.004 eV (0.6% of their mean size), and by at most 0.03."], "outcome": "The top is a saddle that was converged on DFT's forces, with a negative curvature along its mode. DFT relaxations from its two sides gave the structures before and after it. Those could stop at 0.05 eV/Å, so either may be a shelf and no true minimum.", "top_above_the_reactants_eV": {"rev-vdW-DF2": 0.41, "r²SCAN+rVV10": 0.44, "optB88-vdW": 0.49, "RPBE": 0.43, "range": "0.08 eV, 18% of their mean size (0.08 eV without RPBE)"}, "reaction_energy_eV": {"rev-vdW-DF2": -0.22, "r²SCAN+rVV10": -0.22, "optB88-vdW": -0.17, "RPBE": -0.21, "range": "0.05 eV, 24% of their mean size (0.05 eV without RPBE)", "signs": "agree"}, "rates": {"about": "By transition-state theory, at kT/h over the highest in free energy of the top and the two sides, with no tunnelling, diffusion or count of equivalent paths. Where two fragments meet, a constant is per site, and is to be multiplied by both coverages. The adsorbate's atoms vibrate harmonically on a rigid slab, with imaginary modes and those under 50 cm⁻¹ raised to that, which understates the entropy of what is loosely bound.", "°C": [200, 300, 400], "forward": {"rev-vdW-DF2_zero_point_change_to_the_top_eV": -0.16, "rev-vdW-DF2_prefactor_over_the_top_at_300_°C_per_s": "1.0e+13", "log10_rate_constant_per_s": {"rev-vdW-DF2": [10.3, 10.8, 11.2], "r²SCAN+rVV10": [9.9, 10.6, 11.0], "optB88-vdW": [9.4, 10.1, 10.6], "RPBE": [10.0, 10.6, 11.0], "range": [0.9, 0.7, 0.6], "range_without_RPBE": [0.9, 0.7, 0.6]}}, "backward": {"rev-vdW-DF2_zero_point_change_to_the_top_eV": -0.03, "rev-vdW-DF2_prefactor_over_the_top_at_300_°C_per_s": "9.5e+12", "log10_rate_constant_per_s": {"rev-vdW-DF2": [6.6, 7.7, 8.6], "r²SCAN+rVV10": [6.2, 7.5, 8.3], "optB88-vdW": [6.2, 7.5, 8.3], "RPBE": [6.4, 7.6, 8.4], "range": [0.4, 0.2, 0.3], "range_without_RPBE": [0.4, 0.2, 0.3]}}}, "in_rev-vdW-DF2": {"apart": {"CH3CH(CH3)NCHCHNC(CH3)CH3*": "N to 1 Ni; C to 1 Ni (×2); N to 2 Ni", "CH3CH(CH3)NCHCNC(CH3)CH3*": "N to 1 Ni; C to 2 Ni; C to 1 Ni; N to 2 Ni", "H*": "H to 3 Ni"}, "along_the_path": {"before": {"eV_against_the_top_on_the_structures_mesh": -0.38, "parting_C11–H12_Å": 1.14, "bonded": "N to 1 Ni; C to 2 Ni; C to 1 Ni; N to 2 Ni"}, "top": {"eV_against_the_top_on_the_structures_mesh": 0.0, "parting_C11–H12_Å": 1.64, "bonded": "N to 1 Ni; C to 2 Ni; H to 1 Ni; C to 1 Ni; N to 2 Ni"}, "after": {"eV_against_the_top_on_the_structures_mesh": -0.58, "parting_C11–H12_Å": 2.79, "bonded": "N to 1 Ni; C to 2 Ni; H to 3 Ni; C to 1 Ni; N to 2 Ni"}}, "at_the_top": {"bonds_to_the_slab_Å": {"N10–Ni(s)": [1.91], "C11–Ni(s)": [1.9, 2.0], "H12–Ni(s)": [1.51], "C13–Ni(s)": [2.05], "N15–Ni(s)": [1.94, 1.98]}, "own_bonds_Å": {"C1–C5": 1.49, "C5–C6": 1.5, "C5–N10": 1.3, "N10–C11": 1.42, "C11–C13": 1.43, "C13–N15": 1.41, "N15–C16": 1.5, "C16–C18": 1.53, "C16–C22": 1.53}, "bader_charge_e": -0.57, "bader_charges_e": {"C1": 0.01, "C5": 0.63, "C6": 0.02, "N10": -1.16, "C11": 0.11, "C13": 0.28, "N15": -0.99, "C16": 0.32, "C18": 0.01, "C22": 0.02}, "work_function_eV": {"clean": 5.34, "with_it": 3.9}, "d_band_centre_of_the_bonded_atoms_when_clean_eV": -1.46, "moment_of_the_cell_μB": {"clean": 64.57, "with_it": 62.85}, "largest_move_of_a_slab_atom_Å": 0.15, "wavenumbers_cm-1": "874i 54 69 81 89 99 102 129 143 171 196 221 229 235 244 277 323 369 380 406 430 440 481 516 569 597 707 795 817 825 896 907 913 920 939 987 1037 1049 1096 1099 1134 1149 1200 1246 1279 1324 1338 1340 1348 1351 1359 1402 1409 1423 1424 1426 1430 1442 1448 1585 1792 2837 2908 2931 2932 2935 2965 2984 2993 3001 3005 3007 3009 3009 3042", "structure_Å": "C1 0.00 0.00 3.34; H2 0.04 0.44 4.35; H3 0.80 -0.76 3.27; H4 0.21 0.77 2.58; C5 -1.32 -0.65 3.10; C6 -1.97 -1.38 4.23; H7 -2.45 -0.67 4.92; H8 -2.73 -2.09 3.88; H9 -1.21 -1.92 4.81; N10 -1.84 -0.61 1.91; C11 -3.06 -1.20 1.50; H12 -3.14 -2.83 1.46; C13 -4.32 -0.68 1.94; H14 -4.33 0.09 2.72; N15 -5.53 -1.31 1.60; C16 -6.45 -1.64 2.73; H17 -7.36 -2.04 2.24; C18 -6.86 -0.41 3.54; H19 -7.26 0.38 2.88; H20 -7.64 -0.69 4.26; H21 -6.02 0.01 4.11; C22 -5.85 -2.74 3.60; H23 -5.57 -3.61 2.98; H24 -6.59 -3.07 4.35; H25 -4.96 -2.38 4.14; Ni(s) -1.35 -0.18 0.12; Ni(s) -2.70 -2.41 0.07; Ni(s) -3.87 -0.14 0.01; Ni(s) -5.25 -2.45 0.05; Ni(s) -6.34 -0.26 0.13"}}, "notes": ["Whatever has over nine atoms other than H is in a wider cell than the rest. Each energy is taken against its own cell's clean slab."], "run_times": ["a search for a fragment's poses with the learned potential PET-MAD (125 atoms): 1,405 s on 16 vCPUs (Intel Xeon).", "a search for a step's saddles with the learned potential PET-MAD (125 atoms): 1,236 s on 16 vCPUs (Intel Xeon).", "rev-vdW-DF2 search for a saddle and its ends in our DFT code, with the learned potential PET-MAD choosing the steps (125 atoms): 3,201 s on 16 vCPUs (AMD EPYC).", "rev-vdW-DF2 relaxation of a slab in our DFT code (100 atoms): 535 s on 16 vCPUs (Intel Xeon).", "rev-vdW-DF2 single point on a slab in our DFT code, with a search for lower electronic states, 3 runs (100 to 125 atoms): 339 to 577 s each on 16 vCPUs (AMD EPYC, Intel Xeon).", "r²SCAN+rVV10 single point on a slab in our DFT code, with a search for lower electronic states, 2 runs (100 to 125 atoms): 732 to 1,245 s each on 16 vCPUs (Intel Xeon).", "optB88-vdW single point on a slab in our DFT code, with a search for lower electronic states, 2 runs (100 to 125 atoms): 526 to 883 s each on 16 vCPUs (Intel Xeon).", "RPBE single point on a slab in our DFT code, with a search for lower electronic states, 2 runs (100 to 125 atoms): 389 to 509 s each on 16 vCPUs (Intel Xeon).", "searches for saddles and their ends with a learned potential, and not DFT (125 atoms): 21 s on one shared H100.", "rev-vdW-DF2 force constants of an adsorbate by finite differences in our DFT code, 5 runs (125 atoms): 1,830 to 4,313 s each on 16 vCPUs (AMD EPYC, Intel Xeon)."]}